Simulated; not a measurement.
{"formula": "Mg", "space_group": "P6_3/mmc", "property": "relaxed structure and ground state", "method": {"name": "r²SCAN+D3", "program": "dft", "in_general": "The crystal is relaxed with density functional theory in a plane-wave PAW code, using r²SCAN+D3, with spin. That is r²SCAN, a meta-GGA functional, with the D3(BJ) correction for dispersion forces. DFT starts from a learned potential's guess (PET-MAD or PET-OMat) where that lies near the starting structure, and from the starting structure too where the guess goes far. A few collinear magnetic orders are tried wherever a moment survives, and the relaxation keeps the starting symmetry unless such an order lowers it. All this is at 0 K, for perfectly ordered crystals, without zero-point energy, spin–orbit coupling or a Hubbard U. D3 adds an attraction between pairs of atoms, whose strength goes by their elements and their numbers of neighbours. It is used with Becke–Johnson damping and without its three-body term. D4 has one, but its pair terms differ too, since they depend on charges and have other fitted numbers. In the binding between layers, chains or molecules, that difference outweighed the triples in about half of 38 crystals that we compared. For some elements the pairs' strength can change abruptly with the number of neighbours, which put steps of up to 75 meV per atom in the energies of their measured crystals as we scaled the cells. Such steps turned up with Cr, Mn, Fe, Co, Ni, Ge, Mo, Tc, Ru, Pd, In, Sn, W, Re, Tl and Pb, though seldom with some of them."}, "structure": {"cell": {"a": 3.154, "c": 5.111}, "sites": [["Mg", "2c", "1/3", "2/3", 0.25]], "relaxed_in": "r²SCAN+D3", "starting_structure": "a measured one from the Crystallography Open Database", "before_relaxation": {"space_group": "P6_3/mmc", "cell": {"a": 3.209, "c": 5.21}, "sites": [["Mg", "2c", "1/3", "2/3", 0.25]]}}, "values": {"volume_Å3_per_atom": 22.01, "density_g_per_cm3": 1.83, "formation_energy_eV_per_atom": 0.0, "band_gap_eV": 0.0, "magnetic_order": "none"}, "measured": ["Measured at 298 K: a = 3.209 Å and c = 5.210 Å (Straumanis, Journal of Applied Physics, 1949; COD 9012001). The relaxed volume is 5.2% smaller."], "notes_on_the_results": {"notes": ["Relaxed Mg: space group P6_3/mmc, 2 atoms in the primitive cell, 22.01 Å³ per atom, 1.83 g/cm³", "Neighbours: Mg has 12 Mg (6 at 3.14 and 6 at 3.15 Å) [anticuboctahedron].", "Formation energy: 0.000 eV per atom, from hcp Mg (space group P6_3/mmc).", "Magnetism: no moments survive from a start with parallel spins.", "Band gap (r²SCAN+D3): none, so it is a metal. The density of states at the Fermi level, averaged over about 0.1 eV, is 0.36 per eV per atom."]}, "run_times": {"this_calculation": ["r²SCAN+D3 single point (2 atoms, 245 k-points, spin-polarised): 2 s on 4 vCPUs (AMD EPYC).", "r²SCAN+D3 relaxation, 2 runs (2 atoms): 8 s (2,560 k-points, 5 steps) and 9 s (5,733 k-points, 4 steps) on 4 vCPUs (AMD EPYC).", "r²SCAN+D3 single point with band energies (2 atoms, 1,176 k-points, bands at 356 k-points): 3 s on 4 vCPUs (AMD EPYC).", "s-dftd3, D3 dispersion energies at several volumes (2 atoms): 2 s on 4 vCPUs (AMD EPYC).", "Together these used 96 vCPU-seconds."]}}